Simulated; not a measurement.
{"formula": "Ba2NiRuGa6", "space_group": "R-3m", "property": "relaxed structure and formation energy", "method": {"name": "r²SCAN", "program": "dft", "known_error": "On alloys and other crystals with few anions or none in our tests, it missed measured formation enthalpies by 0.05 eV per atom and volumes by 1.5% on average. Its competing phases and elements may have used any of our builds. Put on one zero, their energies agreed within 0.13 meV per atom in nine of ten, but about one magnetic run in fifty ended in another state."}, "notes": ["A learned potential took the relaxation's first steps, and DFT finished it. No distortion of lower symmetry was looked for, except any that an order of spins or orbitals brings, so the crystal may be unstable against one.", "The hull is built from a list of measured and predicted phases of these elements, in the same method. Most of those were relaxed by a learned potential and then loosely by DFT, which in a few left the potential's cell as it was.", "In our tests the cohesive energies of 22 transition metals missed by 0.4 eV per atom on average, and a compound carries its elements' errors in proportion.", "The states at the Fermi level are averaged over about 0.1 eV.", "Our list of phases has no other structure of this formula, so none was compared."], "values": {"formation_energy_eV_per_atom": -0.472, "energy_above_hull_meV_per_atom": 48, "cohesive_energy_eV_per_atom": 3.68, "band_gap_eV": 0.0, "states_at_fermi_level_per_eV_per_atom": 0.27, "unenhanced_sommerfeld_coefficient_mJ_per_K2_per_mol_of_atoms": 0.64, "density_g_per_cm3": 6.6, "volume_Å3_per_atom": 21.45, "magnetic_order": "none", "dimensions_of_bonding": 3, "is_polar": false, "nearest_neighbours_Å": {"Ni–Ga": 2.4, "Ru–Ga": 2.45, "Ba–Ga": 3.43}, "neighbours": {"Ba": "12 Ga (3 at 3.43, 6 at 3.44 and 3 at 3.45 Å)", "Ni": "6 Ga at 2.40 Å", "Ru": "6 Ga at 2.45 Å [octahedron, angles 77 to 103°]", "Ga": "1 Ni at 2.40 Å, 1 Ru at 2.45 Å (Ni–Ga–Ru 158°), 4 Ga (2 at 2.78 and 2 at 3.06 Å) and 4 Ba (1 at 3.43, 2 at 3.44 and 1 at 3.45 Å)"}, "shortest_distances_of_other_pairs_Å": {"Ba–Ru": 3.7, "Ba–Ni": 3.91}, "lowest_mixture_of_other_formulas": [{"formula": "BaRuGa3", "space_group": "Pm-3m", "share_of_atoms": 0.5, "formation_energy_eV_per_atom": -0.529, "structure_is_from": "Alexandria"}, {"formula": "BaGa2", "space_group": "P6/mmm", "share_of_atoms": 0.225, "formation_energy_eV_per_atom": -0.577, "structure_is_from": "the Materials Project"}, {"formula": "BaNi2Ga3", "space_group": "Cmcm", "share_of_atoms": 0.15, "formation_energy_eV_per_atom": -0.483, "structure_is_by_analogy": true}, {"formula": "Ni2Ga3", "space_group": "P-3m1", "share_of_atoms": 0.125, "formation_energy_eV_per_atom": -0.426, "structure_is_from": "the Materials Project"}], "energy_above_that_mixture_meV_per_atom": 48}, "structure": {"cell": {"a": 6.606, "c": 17.031}, "sites": [["Ba", "6c", 0, 0, 0.2825], ["Ni", "3a", 0, 0, 0], ["Ru", "3b", 0, 0, 0.5], ["Ga", "18h", 0.1401, 0.8599, 0.1046]], "relaxed_in": "r²SCAN", "before_relaxation": {"source": "a calculated one from the Alexandria database", "space_group": "R-3m", "cell": {"a": 6.688, "c": 17.158}, "sites": [["Ba", "6c", 0, 0, 0.2805], ["Ni", "3a", 0, 0, 0], ["Ru", "3b", 0, 0, 0.5], ["Ga", "18h", 0.1417, 0.8583, 0.1031]]}}, "notes_on_the_results": {"notes": ["The formation energy is relative to bcc Ba, ferromagnetic fcc Ni, hcp Ru and α-Ga.", "No lower state came from starting with parallel or opposed spins.", "Its electrons could fill whole bands, but these overlap the next by at least 0.72 eV."]}, "run_times": {"relaxation_and_ground_state": ["The learned potential PET-OMat, first guess at the structure, which DFT may not use (10 atoms): 7 s on 4 vCPUs (AMD EPYC).", "r²SCAN single point, 6 runs (10 atoms): from 10 s (162 k-points, light settings) to 19 s (432 k-points) on 4 vCPUs (AMD EPYC), summing to 85 s.", "r²SCAN single point, 3 runs (20 atoms, spin-polarised, light settings): from 14 s (81 k-points) to 29 s (100 k-points) on 16 vCPUs (AMD EPYC), summing to 67 s.", "r²SCAN relaxation (10 atoms, 6×6×6 k-mesh, 5 steps): 9 s on 16 vCPUs (AMD EPYC).", "r²SCAN single point with band energies (10 atoms, 6×6×6 k-mesh, bands at 111 k-points): 13 s on 16 vCPUs (AMD EPYC).", "Together these used 30 vCPU-minutes."]}}